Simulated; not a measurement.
{"formula": "InGaO3", "space_group": "R-3", "property": "point defect", "of": {"defect": "Ga on In's site"}, "method": {"name": "DD-RSH-CAM supercell at one k-point, with the atoms held where r²SCAN left them after a search in PBEsol, and corrected for its size", "program": "VASP 6.6.1, with our DFT code for the band gap and the permittivities, and pydefect 0.10.1 for the correction", "known_error": "This sort of defect wasn't checked systematically, but donors' levels deeper than 0.1 eV were 0.4 eV from measured ones on average, and anion vacancies' 0.2 eV."}, "notes": ["Charges from +2 to −2 were calculated, in a supercell of 80 atoms whose images lie 10.5 Å apart. There, at one mean-value k-point, away from Γ, VASP relaxed 14 defect structures with PBEsol, and then, with r²SCAN, the best at each charge that the defect held. A relaxation stops, often at its first step in the second functional, once it is predicted to gain under 4 meV more in the first or 8 meV in the second, and that gain is counted. One that runs out of steps may have up to 50 meV left. The size correction (after Kumagai and Oba) uses a static permittivity of 12.1 to 16.2 by axis.", "An electron that might trap itself beside it wasn't sought. This Ga has no valence electron left to give once the defect's charge is 0, so at +2 the further holes are on the host's atoms, some of which may have formed a new bond. Only the nearest neighbours are listed, so longer bonds may be left out.", "The remaining notes are on the crystal's structure and ground state.", "The gap of an oxide of Zn, Cd, In or tetravalent Sn in r²SCAN is often half the real one."], "caution": "Some of these results are doubtful; see the notes after them.", "structure": {"cell": {"a": 5.226, "c": 14.113}, "sites": [["In", "6c", 0, 0, 0.1382], ["Ga", "6c", 0, 0, 0.3504], ["O", "18f", 0.0223, 0.3797, 0.9216]], "relaxed_in": "r²SCAN", "starting_structure": "a calculated one from the Alexandria database"}, "values": {"host_band_gap_eV": 4.49, "stable_charges": [2, 1, 0], "transition_levels": [{"charges": "+2/+1", "above_valence_band_eV": 0.76, "below_conduction_band_eV": 3.73}, {"charges": "+1/0", "above_valence_band_eV": 1.51, "below_conduction_band_eV": 2.98}]}, "ground_state": {"method": "r²SCAN", "program": "our DFT code", "energy_above_hull_meV_per_atom": 44, "magnetic_order": "none"}, "notes_on_the_results": {"notes": ["VASP then ran DD-RSH-CAM on three of the defect's structures and on the perfect cell, with the atoms held. Those are the states that were stable in r²SCAN or might become so, and the hybrid hasn't tested any other charge. The valence-band top is the perfect cell's highest level, moved by r²SCAN's step from its k-point to the true top, and the gap of 4.5 eV is DD-RSH-CAM's by our DFT code. DD-RSH-CAM's share of exact exchange falls from 100% at short range to 23% at long range, which is the inverse of the crystal's electronic permittivity, and is half way between at 0.3 Å.", "As the Fermi level rises through the gap, the defect's charge goes from +2 to +1, then 0. (+2/+1) lies 0.76 eV above the valence-band top and 3.73 eV below the conduction-band bottom. (+1/0) lies 1.51 eV above the valence-band top and 2.98 eV below the conduction-band bottom. No negative state was found to be stable in the gap.", "Counting from the valence-band top, the study from r²SCAN's energies, in HSE06's gap of 3.4 eV, has (+1/0) at 0.79 eV. That puts (+1/0) 2.62 eV below HSE06's conduction-band bottom. That study's energy at a charge of +1 isn't plain r²SCAN's, whose self-interaction tends to spread a carrier. The trapped hole's energy is taken from its orbital, as calculated in the same structure without that carrier.", "At a charge of 0, it has 6 O at 1.96 to 2.17 Å, where In had 6 O at 2.11 to 2.27 Å. At a charge of +1, with one unpaired electron and 71% of the atoms' spin on one O, it has 6 O at 1.92 to 2.22 Å, where In had 6 O at 2.11 to 2.27 Å. At a charge of +2, it has 6 O at 1.94 to 2.14 Å, where In had 6 O at 2.11 to 2.27 Å, and lies 0.3 Å off the site, and one O atom has moved 0.8 Å off its site.", "At a charge of +2, DD-RSH-CAM leaves a force of 1.7 eV/Å, net of any in the perfect cell, on an atom, so that state might gain up to some tenths of an eV by relaxing. With self-interaction taken out, the study in r²SCAN traps a hole 0.79 eV from the valence-band top, at a charge of +1. Methods can differ by half an eV or more on such a carrier, even on one structure.", "In the study in r²SCAN, the last hole at a charge of +2 is bound hardly more deeply, if at all, than one that traps itself in the perfect crystal, which gains 0.46 eV with its self-interaction avoided. So it may belong or pass to the host, and that charge may not be stable. In our tests on nine oxides of Zn, Cd or main-group metals, DD-RSH-CAM's gap was always wider than the measured one, by 0.7 eV on average. So this gap may be too wide, and levels may lie nearer one edge or both than is given.", "The remaining notes are on the crystal's structure and ground state.", "The crystal lies 44 meV per atom above another structure of this formula, a measured one (COD 4031807) in space group P6_3/mmc."]}, "run_times": {"this_property": ["Our DFT code, r²SCAN DFPT permittivity and Born charges with their ground state (10 atoms, 5×5×5 k-mesh, further k-points of its own for the field's response): 16 s on 16 vCPUs (AMD EPYC).", "Our DFT code, RPA@r²SCAN dielectric matrix at one q-point with its ground state (10 atoms, 4 k-points, 999 empty bands, 150 eV screening cutoff): 11 s on 16 vCPUs (AMD EPYC).", "Our DFT code, DD-RSH-CAM single point (10 atoms, 98 k-points): 38 s on 16 vCPUs (AMD EPYC).", "Our DFT code, DD-RSH-CAM's screened stand-in single point with band energies (10 atoms, 98 k-points, bands at 3 k-points): 53 s on 16 vCPUs (AMD EPYC).", "Our DFT code, r²SCAN single point (10 atoms, 98 k-points): 7 s on 4 vCPUs (AMD EPYC).", "Our DFT code, HSE06 single point with band energies (10 atoms, 98 k-points, bands at 3 k-points): 50 s on 16 vCPUs (AMD EPYC).", "Our DFT code, r²SCAN single point with band energies (10 atoms, 196 k-points, bands at 4 k-points): 9 s on 4 vCPUs (AMD EPYC).", "Our DFT code, r²SCAN DFPT Γ-point phonons, permittivity and Born charges with their ground state (10 atoms, 5×5×5 k-mesh, further k-points of its own for the field's response): 31 s on 16 vCPUs (AMD EPYC).", "pydefect, finite-size charge corrections, 21 runs: 2 to 4 s each on 4 vCPUs, summing to 50 s.", "Its runs, timed or not, include those on the perfect crystal, and the semilocal search for the defect's structures."]}}